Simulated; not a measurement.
{"material": "amorphous Si₀.₆Al₀.₄O₁.₈ on 4H-SiC", "family": "amorphous insulators on GaN and silicon carbide", "design": {"channel": "4H-SiC", "host": "Si", "guest": "Al", "share": 0.4, "nitrogen": 0}, "what": "one periodic stack of amorphous Si₀.₆Al₀.₄O₁.₈ and 4H-SiC(0001), with two interfaces", "formula": "Al16C120H24O84Si144", "method": "Quenched from the melt with the learned potential PET-MAD, and partly relaxed in r²SCAN with the channel's inner planes held. The barriers use this stack's line-up, HSE06 edges for the channel, and dielectric-dependent PBE0 edges for the vibrating glass. The channel is two mirrored halves, whose backs are capped with hydrogen and face each other across a gap.", "check_against_measurements": {"summary": "Barriers for holes were compared with 18 photoemission values from three groups, mostly of simple oxides on GaN. A change of insulator within one group's values was 0.63 eV off, against 1.03 eV for predicting no change, but among the metal oxides alone it was hardly better than predicting no change. Barriers for electrons failed the same check (1.6 eV off, no better than no change), and oxynitrides, the interface's own dipole and the other properties are unchecked.", "properties": {"barrier for holes": {"bar": "missed, with an error in a change of 0.63 eV, where 0.5 was allowed and predicting no change gives 1.03", "least_change_taken_as_resolved": "0.65 eV"}}, "failed": {"barrier for electrons": "an error in a change of 1.63 eV, against a bar of 0.50 and 1.60 for predicting no change"}}, "known_limit": "Against 12 measured cases on GaN and SiC, ten of this method's conduction edges were within about 0.8 eV, as often high as low. MgO's was about 3 eV too low, and that of an oxide of Al and Ti 1.5 eV too high. So a change in the barrier for electrons between insulators was no better than predicting none.", "caveats": ["By our own rule, a cell is partly crystallised if its cations' strongest Bragg peak is over half a perfect crystal's. Glassy ones have 0.15 to 0.4 of it, and some lie between.", "The hybrid's gaps of these glasses can miss those of real films by about 2 eV either way. Silica's is 9.9 eV against a measured 8.9 (Afanas'ev and Stesmans, 2000), and MgO's barriers on GaN are 2.3 eV for holes and 0.1 for electrons, against a measured 1.2 and 2.8 (Supardan and colleagues, 2019)."], "against_photoemission": "This very pair wasn't compared. In the check's SiO₂ on 4H-SiC, the insulator's conduction edge over the channel's valence edge is 0.13 eV above one group's measured value, and the barrier for holes is 0.88 eV above one group's measured value. This design may miss by another amount.", "quench_ps": 13.8, "partly_crystallised": false, "strongest_bragg_peak_of_the_cations": 0.309, "barriers_ev": {"electrons": 2.016, "holes": 3.557}, "r2scan_gap_at_one_k_point_ev": 2.69, "largest_force_left_ev_angstrom": 0.087, "structure_from_learned_potential": {"lattice_angstrom": [[9.228, 5.328, 0.0], [-9.228, 5.328, 0.0], [0.0, 0.0, 44.991]], "sites_fractional": [["Si", 0.9957, 0.5054, 0.6092], ["Si", 0.1697, 0.8461, 0.6113], ["Si", 0.9884, 0.9945, 0.6115], ["Si", 0.1581, 0.3348, 0.6099], ["Si", 0.331, 0.671, 0.6086], ["Si", 0.3336, 0.1789, 0.6108], ["Si", 0.4996, 0.5118, 0.6101], ["Si", 0.6622, 0.8435, 0.6096], ["Si", 0.4965, 0.007, 0.6069], ["Si", 0.6674, 0.3416, 0.6089], ["Si", 0.8341, 0.67, 0.6076], ["Si", 0.8283, 0.1711, 0.6085], ["C", 0.1644, 0.6733, 0.5966], ["C", 0.3322, 0.0105, 0.5954], ["C", 0.1598, 0.1664, 0.5976], ["C", 0.328, 0.5012, 0.5957], ["C", 0.4958, 0.8372, 0.5942], ["C", 0.5002, 0.3425, 0.5962], ["C", 0.6677, 0.6766, 0.5961], ["C", 0.8309, 0.0049, 0.5952], ["C", 0.6647, 0.1737, 0.5942], ["C", 0.8319, 0.5037, 0.5935], ["C", 0.0002, 0.8377, 0.5956], ["C", 0.9956, 0.338, 0.5955], ["Si", 0.166, 0.6681, 0.5538], ["Si", 0.3328, 0.002, 0.5534], ["Si", 0.165, 0.1659, 0.5542], ["Si", 0.3321, 0.4997, 0.5535], ["Si", 0.4994, 0.8336, 0.5528], ["Si", 0.5, 0.3348, 0.5537], ["Si", 0.6669, 0.6687, 0.5535], ["Si", 0.8332, 0.0005, 0.5533], ["Si", 0.6666, 0.1682, 0.5527], ["Si", 0.8331, 0.5002, 0.5525], ["Si", 0.0004, 0.8344, 0.5536], ["Si", 0.9992, 0.3341, 0.5533], ["C", 0.1667, 0.5, 0.5393], ["C", 0.3333, 0.8333, 0.5393], ["C", 0.1667, 1.0, 0.5393], ["C", 0.3333, 0.3333, 0.5393], ["C", 0.5, 0.6667, 0.5393], ["C", 0.5, 0.1667, 0.5393], ["C", 0.6667, 0.5, 0.5393], ["C", 0.8333, 0.8333, 0.5393], ["C", 0.6667, 1.0, 0.5393], ["C", 0.8333, 0.3333, 0.5393], ["C", 0.0, 0.6667, 0.5393], ["C", 0.0, 0.1667, 0.5393], ["Si", 0.1667, 0.5, 0.4972], ["Si", 0.3333, 0.8333, 0.4972], ["Si", 0.1667, 1.0, 0.4972], ["Si", 0.3333, 0.3333, 0.4972], ["Si", 0.5, 0.6667, 0.4972], ["Si", 0.5, 0.1667, 0.4972], ["Si", 0.6667, 0.5, 0.4972], ["Si", 0.8333, 0.8333, 0.4972], ["Si", 0.6667, 1.0, 0.4972], ["Si", 0.8333, 0.3333, 0.4972], ["Si", 0.0, 0.6667, 0.4972], ["Si", 0.0, 0.1667, 0.4972], ["C", 0.1667, 0.6667, 0.4832], ["C", 0.3333, 0.0, 0.4832], ["C", 0.1667, 0.1667, 0.4832], ["C", 0.3333, 0.5, 0.4832], ["C", 0.5, 0.8333, 0.4832], ["C", 0.5, 0.3333, 0.4832], ["C", 0.6667, 0.6667, 0.4832], ["C", 0.8333, 0.0, 0.4832], ["C", 0.6667, 0.1667, 0.4832], ["C", 0.8333, 0.5, 0.4832], ["C", 0.0, 0.8333, 0.4832], ["C", 0.0, 0.3333, 0.4832], ["Si", 0.1667, 0.6667, 0.4412], ["Si", 0.3333, 0.0, 0.4412], ["Si", 0.1667, 0.1667, 0.4412], ["Si", 0.3333, 0.5, 0.4412], ["Si", 0.5, 0.8333, 0.4412], ["Si", 0.5, 0.3333, 0.4412], ["Si", 0.6667, 0.6667, 0.4412], ["Si", 0.8333, 0.0, 0.4412], ["Si", 0.6667, 0.1667, 0.4412], ["Si", 0.8333, 0.5, 0.4412], ["Si", 0.0, 0.8333, 0.4412], ["Si", 0.0, 0.3333, 0.4412], ["C", 1.0, 0.5, 0.4273], ["C", 0.1667, 0.8333, 0.4273], ["C", 0.0, 0.0, 0.4273], ["C", 0.1667, 0.3333, 0.4273], ["C", 0.3333, 0.6667, 0.4273], ["C", 0.3333, 0.1667, 0.4273], ["C", 0.5, 0.5, 0.4273], ["C", 0.6667, 0.8333, 0.4273], ["C", 0.5, 1.0, 0.4273], ["C", 0.6667, 0.3333, 0.4273], ["C", 0.8333, 0.6667, 0.4273], ["C", 0.8333, 0.1667, 0.4273], ["Si", 1.0, 0.5, 0.3853], ["Si", 0.1667, 0.8333, 0.3853], ["Si", 0.0, 0.0, 0.3853], ["Si", 0.1667, 0.3333, 0.3853], ["Si", 0.3333, 0.6667, 0.3853], ["Si", 0.3333, 0.1667, 0.3853], ["Si", 0.5, 0.5, 0.3853], ["Si", 0.6667, 0.8333, 0.3853], ["Si", 0.5, 1.0, 0.3853], ["Si", 0.6667, 0.3333, 0.3853], ["Si", 0.8333, 0.6667, 0.3853], ["Si", 0.8333, 0.1667, 0.3853], ["C", 0.1667, 0.6667, 0.3712], ["C", 0.3333, 0.0, 0.3712], ["C", 0.1667, 0.1667, 0.3712], ["C", 0.3333, 0.5, 0.3712], ["C", 0.5, 0.8333, 0.3712], ["C", 0.5, 0.3333, 0.3712], ["C", 0.6667, 0.6667, 0.3712], ["C", 0.8333, 0.0, 0.3712], ["C", 0.6667, 0.1667, 0.3712], ["C", 0.8333, 0.5, 0.3712], ["C", 0.0, 0.8333, 0.3712], ["C", 0.0, 0.3333, 0.3712], ["H", 0.1667, 0.6667, 0.3475], ["H", 0.3333, 0.0, 0.3475], ["H", 0.1667, 0.1667, 0.3475], ["H", 0.3333, 0.5, 0.3475], ["H", 0.5, 0.8333, 0.3475], ["H", 0.5, 0.3333, 0.3475], ["H", 0.6667, 0.6667, 0.3475], ["H", 0.8333, 0.0, 0.3475], ["H", 0.6667, 0.1667, 0.3475], ["H", 0.8333, 0.5, 0.3475], ["H", 0.0, 0.8333, 0.3475], ["H", 0.0, 0.3333, 0.3475], ["Si", 0.0047, 0.5005, 0.002], ["Si", 0.1832, 0.8309, 0.9965], ["Si", 0.0021, 0.0006, 0.9983], ["Si", 0.1718, 0.3419, 0.0004], ["Si", 0.3463, 0.6721, 0.0034], ["Si", 0.3294, 0.1635, 0.9976], ["Si", 0.5033, 0.5002, 0.0013], ["Si", 0.6717, 0.8376, 0.9993], ["Si", 0.5115, 0.0076, 0.0003], ["Si", 0.669, 0.3356, 1.0], ["Si", 0.8334, 0.6664, 0.0006], ["Si", 0.8342, 0.1734, 0.9998], ["C", 0.1727, 0.6665, 0.0143], ["C", 0.3377, 0.0018, 0.0123], ["C", 0.1678, 0.1698, 0.0124], ["C", 0.3394, 0.5015, 0.0152], ["C", 0.5094, 0.8407, 0.0153], ["C", 0.4996, 0.3301, 0.013], ["C", 0.6693, 0.6695, 0.0144], ["C", 0.8372, 0.0047, 0.0131], ["C", 0.6714, 0.1743, 0.0151], ["C", 0.8361, 0.5012, 0.0139], ["C", 0.0081, 0.8326, 0.011], ["C", 0.0033, 0.3346, 0.0148], ["Si", 0.1674, 0.6673, 0.0562], ["Si", 0.3335, 0.0002, 0.0551], ["Si", 0.1666, 0.1671, 0.0553], ["Si", 0.3344, 0.4999, 0.0567], ["Si", 0.5024, 0.8351, 0.0565], ["Si", 0.4995, 0.3316, 0.0557], ["Si", 0.667, 0.6677, 0.0562], ["Si", 0.8339, 0.001, 0.0554], ["Si", 0.6673, 0.1682, 0.0564], ["Si", 0.8334, 0.4999, 0.0562], ["Si", 0.0021, 0.8332, 0.0548], ["Si", 0.0003, 0.3329, 0.0564], ["C", 0.1667, 0.5, 0.0698], ["C", 0.3333, 0.8333, 0.0698], ["C", 0.1667, 1.0, 0.0698], ["C", 0.3333, 0.3333, 0.0698], ["C", 0.5, 0.6667, 0.0698], ["C", 0.5, 0.1667, 0.0698], ["C", 0.6667, 0.5, 0.0698], ["C", 0.8333, 0.8333, 0.0698], ["C", 0.6667, 1.0, 0.0698], ["C", 0.8333, 0.3333, 0.0698], ["C", 0.0, 0.6667, 0.0698], ["C", 0.0, 0.1667, 0.0698], ["Si", 0.1667, 0.5, 0.1119], ["Si", 0.3333, 0.8333, 0.1119], ["Si", 0.1667, 1.0, 0.1119], ["Si", 0.3333, 0.3333, 0.1119], ["Si", 0.5, 0.6667, 0.1119], ["Si", 0.5, 0.1667, 0.1119], ["Si", 0.6667, 0.5, 0.1119], ["Si", 0.8333, 0.8333, 0.1119], ["Si", 0.6667, 1.0, 0.1119], ["Si", 0.8333, 0.3333, 0.1119], ["Si", 0.0, 0.6667, 0.1119], ["Si", 0.0, 0.1667, 0.1119], ["C", 0.1667, 0.6667, 0.1259], ["C", 0.3333, 0.0, 0.1259], ["C", 0.1667, 0.1667, 0.1259], ["C", 0.3333, 0.5, 0.1259], ["C", 0.5, 0.8333, 0.1259], ["C", 0.5, 0.3333, 0.1259], ["C", 0.6667, 0.6667, 0.1259], ["C", 0.8333, 0.0, 0.1259], ["C", 0.6667, 0.1667, 0.1259], ["C", 0.8333, 0.5, 0.1259], ["C", 0.0, 0.8333, 0.1259], ["C", 0.0, 0.3333, 0.1259], ["Si", 0.1667, 0.6667, 0.1679], ["Si", 0.3333, 0.0, 0.1679], ["Si", 0.1667, 0.1667, 0.1679], ["Si", 0.3333, 0.5, 0.1679], ["Si", 0.5, 0.8333, 0.1679], ["Si", 0.5, 0.3333, 0.1679], ["Si", 0.6667, 0.6667, 0.1679], ["Si", 0.8333, 0.0, 0.1679], ["Si", 0.6667, 0.1667, 0.1679], ["Si", 0.8333, 0.5, 0.1679], ["Si", 0.0, 0.8333, 0.1679], ["Si", 0.0, 0.3333, 0.1679], ["C", 1.0, 0.5, 0.1818], ["C", 0.1667, 0.8333, 0.1818], ["C", 0.0, 0.0, 0.1818], ["C", 0.1667, 0.3333, 0.1818], ["C", 0.3333, 0.6667, 0.1818], ["C", 0.3333, 0.1667, 0.1818], ["C", 0.5, 0.5, 0.1818], ["C", 0.6667, 0.8333, 0.1818], ["C", 0.5, 1.0, 0.1818], ["C", 0.6667, 0.3333, 0.1818], ["C", 0.8333, 0.6667, 0.1818], ["C", 0.8333, 0.1667, 0.1818], ["Si", 1.0, 0.5, 0.2239], ["Si", 0.1667, 0.8333, 0.2239], ["Si", 0.0, 0.0, 0.2239], ["Si", 0.1667, 0.3333, 0.2239], ["Si", 0.3333, 0.6667, 0.2239], ["Si", 0.3333, 0.1667, 0.2239], ["Si", 0.5, 0.5, 0.2239], ["Si", 0.6667, 0.8333, 0.2239], ["Si", 0.5, 1.0, 0.2239], ["Si", 0.6667, 0.3333, 0.2239], ["Si", 0.8333, 0.6667, 0.2239], ["Si", 0.8333, 0.1667, 0.2239], ["C", 0.1667, 0.6667, 0.2379], ["C", 0.3333, 0.0, 0.2379], ["C", 0.1667, 0.1667, 0.2379], ["C", 0.3333, 0.5, 0.2379], ["C", 0.5, 0.8333, 0.2379], ["C", 0.5, 0.3333, 0.2379], ["C", 0.6667, 0.6667, 0.2379], ["C", 0.8333, 0.0, 0.2379], ["C", 0.6667, 0.1667, 0.2379], ["C", 0.8333, 0.5, 0.2379], ["C", 0.0, 0.8333, 0.2379], ["C", 0.0, 0.3333, 0.2379], ["H", 0.1667, 0.6667, 0.2617], ["H", 0.3333, 0.0, 0.2617], ["H", 0.1667, 0.1667, 0.2617], ["H", 0.3333, 0.5, 0.2617], ["H", 0.5, 0.8333, 0.2617], ["H", 0.5, 0.3333, 0.2617], ["H", 0.6667, 0.6667, 0.2617], ["H", 0.8333, 0.0, 0.2617], ["H", 0.6667, 0.1667, 0.2617], ["H", 0.8333, 0.5, 0.2617], ["H", 0.0, 0.8333, 0.2617], ["H", 0.0, 0.3333, 0.2617], ["Si", 0.5693, 0.8276, 0.8635], ["O", 0.5221, 0.0878, 0.7515], ["O", 0.1766, 0.7574, 0.8105], ["O", 0.0, 0.3388, 0.9225], ["O", 0.2231, 0.273, 0.6933], ["Si", 0.6004, 0.8392, 0.7985], ["O", 0.2638, 0.6492, 0.7469], ["Si", 0.7531, 0.1606, 0.8767], ["O", 0.3422, 0.2082, 0.6468], ["O", 0.8027, 0.155, 0.6448], ["Si", 0.7968, 0.3313, 0.8206], ["Al", 0.2396, 0.6627, 0.7848], ["O", 0.2229, 0.9252, 0.7354], ["O", 0.6989, 0.5836, 0.8573], ["O", 0.1865, 0.875, 0.6465], ["O", 0.8978, 0.7835, 0.9156], ["Al", 0.046, 0.8845, 0.7333], ["O", 0.3369, 0.675, 0.6447], ["O", 0.6727, 0.7687, 0.7777], ["O", 0.9815, 0.2652, 0.702], ["O", 0.355, 0.117, 0.6978], ["O", 0.4653, 0.8652, 0.9219], ["O", 0.0441, 0.0384, 0.7531], ["O", 0.4189, 0.2538, 0.9096], ["O", 0.8388, 0.4978, 0.823], ["O", 0.8559, 0.4344, 0.7447], ["O", 0.172, 0.0079, 0.8029], ["Si", 0.8939, 0.8773, 0.6798], ["Si", 0.166, 0.8957, 0.8797], ["Al", 0.6438, 0.0064, 0.9356], ["O", 0.5398, 0.84, 0.7406], ["O", 0.224, 0.8169, 0.9609], ["O", 0.0451, 0.3078, 0.7558], ["Al", 0.3404, 0.3024, 0.8807], ["O", 0.6307, 0.0354, 0.6921], ["O", 0.7294, 0.2597, 0.8527], ["Al", 0.2254, 0.912, 0.6849], ["O", 0.5037, 0.4079, 0.6924], ["O", 0.426, 0.4857, 0.8781], ["Si", 0.6075, 0.5973, 0.7685], ["O", 0.8189, 0.1945, 0.9643], ["Al", 0.9146, 0.3223, 0.7338], ["O", 0.3267, 0.1995, 0.7627], ["Si", 0.6556, 0.5038, 0.9483], ["O", 0.9735, 0.5023, 0.646], ["Al", 0.6223, 0.0147, 0.7294], ["O", 0.6314, 0.9953, 0.8716], ["O", 0.667, 0.2627, 0.796], ["Si", 0.3649, 0.2625, 0.6813], ["Si", 0.9414, 0.6652, 0.9095], ["O", 0.1789, 0.4969, 0.8003], ["Si", 0.4188, 0.6754, 0.7363], ["O", 0.3707, 0.6822, 0.9681], ["Si", 0.3293, 0.763, 0.9421], ["O", 0.4218, 0.7744, 0.7991], ["O", 0.6529, 0.8739, 0.6457], ["Si", 0.2717, 0.143, 0.9258], ["O", 0.8919, 0.983, 0.7049], ["O", 0.8253, 0.0169, 0.9213], ["O", 0.5142, 0.4895, 0.965], ["O", 0.8668, 0.5022, 0.9186], ["Al", 0.3479, 0.8392, 0.831], ["O", 0.9153, 0.19, 0.8733], ["O", 0.1735, 0.5094, 0.6883], ["O", 0.6802, 0.364, 0.9611], ["Si", 0.8334, 0.5093, 0.6595], ["Al", 0.8424, 0.8808, 0.9399], ["O", 0.3015, 0.1494, 0.9614], ["Al", 0.0544, 0.8294, 0.8188], ["O", 0.9513, 0.9595, 0.6474], ["O", 0.919, 0.2955, 0.8092], ["O", 0.501, 0.5391, 0.645], ["O", 0.9941, 0.9867, 0.9625], ["O", 0.4524, 0.5617, 0.754], ["Si", 0.3066, 0.6666, 0.6794], ["O", 0.1662, 0.2033, 0.9087], ["O", 0.6847, 0.8443, 0.9627], ["Si", 0.1721, 0.127, 0.7792], ["O", 0.2144, 0.6087, 0.9253], ["Al", 0.8279, 0.3315, 0.9372], ["O", 0.7978, 0.133, 0.7412], ["O", 0.4372, 0.6498, 0.6988], ["O", 0.712, 0.1844, 0.9119], ["O", 0.7402, 0.7314, 0.6852], ["Si", 0.7522, 0.5889, 0.8229], ["Al", 0.9546, 0.1192, 0.7307], ["Si", 0.1269, 0.3432, 0.6812], ["O", 0.2047, 0.9835, 0.9106], ["O", 0.0593, 0.8981, 0.8551], ["O", 0.5105, 0.0159, 0.643], ["O", 0.6899, 0.3662, 0.6456], ["Al", 0.564, 0.5885, 0.681], ["O", 0.2993, 0.8008, 0.6919], ["Al", 0.3665, 0.0975, 0.7378], ["O", 0.6758, 0.5448, 0.7424], ["Si", 0.6519, 0.0202, 0.6582], ["O", 0.1826, 0.3796, 0.9644], ["O", 0.1298, 0.3259, 0.6457], ["Si", 0.8272, 0.5572, 0.7311], ["Si", 0.5699, 0.0969, 0.7873], ["O", 0.832, 0.5273, 0.6949], ["O", 0.9424, 0.711, 0.7444], ["O", 0.6455, 0.8246, 0.832], ["Si", 0.5947, 0.5872, 0.8836], ["O", 0.4333, 0.0278, 0.8106], ["O", 0.6569, 0.01, 0.7916], ["Si", 0.0689, 0.3348, 0.792], ["O", 0.3999, 0.758, 0.8578], ["O", 0.5387, 0.0211, 0.9655], ["Al", 0.9835, 0.1745, 0.9071], ["O", 0.1288, 0.2242, 0.7993], ["O", 0.0051, 0.4889, 0.9651], ["Al", 0.321, 0.0817, 0.8307], ["O", 0.7996, 0.6447, 0.9641], ["O", 0.3314, 0.2248, 0.8474], ["O", 0.6435, 0.5398, 0.9145], ["O", 0.3088, 0.9477, 0.8579], ["O", 0.0875, 0.7252, 0.8909], ["O", 0.0392, 0.8712, 0.6932], ["O", 0.8429, 0.6522, 0.6437], ["Si", 0.1203, 0.4622, 0.9438], ["O", 0.6142, 0.5234, 0.7998], ["O", 0.8755, 0.7425, 0.8106], ["O", 0.6239, 0.7511, 0.8876]]}, "structure_after_r2scan": {"lattice_angstrom": [[9.228, 5.328, 0.0], [-9.228, 5.328, 0.0], [0.0, 0.0, 44.991]], "sites_fractional": [["Si", 0.9957, 0.503, 0.609], ["Si", 0.1698, 0.8406, 0.6103], ["Si", 0.9891, 0.9913, 0.6111], ["Si", 0.1579, 0.3283, 0.61], ["Si", 0.3286, 0.6649, 0.6085], ["Si", 0.3364, 0.1752, 0.6117], ["Si", 0.4976, 0.5079, 0.6087], ["Si", 0.6611, 0.8379, 0.6083], ["Si", 0.4957, 0.0021, 0.6072], ["Si", 0.6668, 0.337, 0.6085], ["Si", 0.8306, 0.6646, 0.6074], ["Si", 0.8272, 0.1663, 0.6088], ["C", 0.164, 0.6693, 0.596], ["C", 0.3325, 0.0073, 0.5955], ["C", 0.1615, 0.1623, 0.5978], ["C", 0.3253, 0.4961, 0.5952], ["C", 0.4935, 0.8321, 0.5942], ["C", 0.4999, 0.3391, 0.596], ["C", 0.6668, 0.6726, 0.5951], ["C", 0.8313, 0.0017, 0.5951], ["C", 0.6639, 0.1693, 0.5943], ["C", 0.8313, 0.5004, 0.5934], ["C", 0.9986, 0.8329, 0.5958], ["C", 0.9954, 0.3344, 0.5962], ["Si", 0.166, 0.6672, 0.5536], ["Si", 0.3331, 0.0018, 0.5535], ["Si", 0.1657, 0.1651, 0.5543], ["Si", 0.3313, 0.4986, 0.5533], ["Si", 0.4986, 0.8326, 0.5528], ["Si", 0.4998, 0.334, 0.5537], ["Si", 0.667, 0.6681, 0.5531], ["Si", 0.8334, 0.0002, 0.5532], ["Si", 0.6664, 0.1675, 0.5528], ["Si", 0.8331, 0.4998, 0.5524], ["Si", 0.0001, 0.8335, 0.5536], ["Si", 0.9991, 0.3335, 0.5535], ["C", 0.1667, 0.5, 0.5393], ["C", 0.3333, 0.8333, 0.5393], ["C", 0.1667, 1.0, 0.5393], ["C", 0.3333, 0.3333, 0.5393], ["C", 0.5, 0.6667, 0.5393], ["C", 0.5, 0.1667, 0.5393], ["C", 0.6667, 0.5, 0.5393], ["C", 0.8333, 0.8333, 0.5393], ["C", 0.6667, 1.0, 0.5393], ["C", 0.8333, 0.3333, 0.5393], ["C", 0.0, 0.6667, 0.5393], ["C", 0.0, 0.1667, 0.5393], ["Si", 0.1667, 0.5, 0.4972], ["Si", 0.3333, 0.8333, 0.4972], ["Si", 0.1667, 1.0, 0.4972], ["Si", 0.3333, 0.3333, 0.4972], ["Si", 0.5, 0.6667, 0.4972], ["Si", 0.5, 0.1667, 0.4972], ["Si", 0.6667, 0.5, 0.4972], ["Si", 0.8333, 0.8333, 0.4972], ["Si", 0.6667, 1.0, 0.4972], ["Si", 0.8333, 0.3333, 0.4972], ["Si", 0.0, 0.6667, 0.4972], ["Si", 0.0, 0.1667, 0.4972], ["C", 0.1667, 0.6667, 0.4832], ["C", 0.3333, 0.0, 0.4832], ["C", 0.1667, 0.1667, 0.4832], ["C", 0.3333, 0.5, 0.4832], ["C", 0.5, 0.8333, 0.4832], ["C", 0.5, 0.3333, 0.4832], ["C", 0.6667, 0.6667, 0.4832], ["C", 0.8333, 0.0, 0.4832], ["C", 0.6667, 0.1667, 0.4832], ["C", 0.8333, 0.5, 0.4832], ["C", 0.0, 0.8333, 0.4832], ["C", 0.0, 0.3333, 0.4832], ["Si", 0.1667, 0.6667, 0.4412], ["Si", 0.3333, 0.0, 0.4412], ["Si", 0.1667, 0.1667, 0.4412], ["Si", 0.3333, 0.5, 0.4412], ["Si", 0.5, 0.8333, 0.4412], ["Si", 0.5, 0.3333, 0.4412], ["Si", 0.6667, 0.6667, 0.4412], ["Si", 0.8333, 0.0, 0.4412], ["Si", 0.6667, 0.1667, 0.4412], ["Si", 0.8333, 0.5, 0.4412], ["Si", 0.0, 0.8333, 0.4412], ["Si", 0.0, 0.3333, 0.4412], ["C", 1.0, 0.5, 0.4273], ["C", 0.1667, 0.8333, 0.4273], ["C", 0.0, 0.0, 0.4273], ["C", 0.1667, 0.3333, 0.4273], ["C", 0.3333, 0.6667, 0.4273], ["C", 0.3333, 0.1667, 0.4273], ["C", 0.5, 0.5, 0.4273], ["C", 0.6667, 0.8333, 0.4273], ["C", 0.5, 1.0, 0.4273], ["C", 0.6667, 0.3333, 0.4273], ["C", 0.8333, 0.6667, 0.4273], ["C", 0.8333, 0.1667, 0.4273], ["Si", 1.0, 0.5, 0.3853], ["Si", 0.1667, 0.8333, 0.3853], ["Si", 0.0, 0.0, 0.3853], ["Si", 0.1667, 0.3333, 0.3853], ["Si", 0.3333, 0.6667, 0.3853], ["Si", 0.3333, 0.1667, 0.3853], ["Si", 0.5, 0.5, 0.3853], ["Si", 0.6667, 0.8333, 0.3853], ["Si", 0.5, 1.0, 0.3853], ["Si", 0.6667, 0.3333, 0.3853], ["Si", 0.8333, 0.6667, 0.3853], ["Si", 0.8333, 0.1667, 0.3853], ["C", 0.1667, 0.6667, 0.3712], ["C", 0.3333, 0.0, 0.3712], ["C", 0.1667, 0.1667, 0.3712], ["C", 0.3333, 0.5, 0.3712], ["C", 0.5, 0.8333, 0.3712], ["C", 0.5, 0.3333, 0.3712], ["C", 0.6667, 0.6667, 0.3712], ["C", 0.8333, 0.0, 0.3712], ["C", 0.6667, 0.1667, 0.3712], ["C", 0.8333, 0.5, 0.3712], ["C", 0.0, 0.8333, 0.3712], ["C", 0.0, 0.3333, 0.3712], ["H", 0.1667, 0.6667, 0.3475], ["H", 0.3333, 0.0, 0.3475], ["H", 0.1667, 0.1667, 0.3475], ["H", 0.3333, 0.5, 0.3475], ["H", 0.5, 0.8333, 0.3475], ["H", 0.5, 0.3333, 0.3475], ["H", 0.6667, 0.6667, 0.3475], ["H", 0.8333, 0.0, 0.3475], ["H", 0.6667, 0.1667, 0.3475], ["H", 0.8333, 0.5, 0.3475], ["H", 0.0, 0.8333, 0.3475], ["H", 0.0, 0.3333, 0.3475], ["Si", 0.0032, 0.496, 0.0018], ["Si", 0.1817, 0.8264, 0.9965], ["Si", 0.0003, 0.9953, 0.9982], ["Si", 0.17, 0.3369, 0.0006], ["Si", 0.344, 0.6673, 0.0035], ["Si", 0.3276, 0.1588, 0.9975], ["Si", 0.501, 0.4962, 0.0013], ["Si", 0.6694, 0.8337, 0.9994], ["Si", 0.5093, 0.0028, 0.0002], ["Si", 0.6672, 0.331, 0.0004], ["Si", 0.8315, 0.662, 0.0007], ["Si", 0.8329, 0.1685, 0.9999], ["C", 0.1708, 0.6624, 0.0143], ["C", 0.3364, 0.9981, 0.0122], ["C", 0.1663, 0.1654, 0.0122], ["C", 0.3376, 0.4973, 0.0153], ["C", 0.5071, 0.8365, 0.0154], ["C", 0.4977, 0.3263, 0.0131], ["C", 0.6676, 0.6661, 0.0143], ["C", 0.836, 0.0006, 0.0131], ["C", 0.6698, 0.1698, 0.015], ["C", 0.8352, 0.4977, 0.0138], ["C", 0.0065, 0.8284, 0.011], ["C", 0.0017, 0.3307, 0.0148], ["Si", 0.167, 0.6665, 0.0561], ["Si", 0.3334, 0.9995, 0.055], ["Si", 0.1662, 0.1663, 0.0552], ["Si", 0.3342, 0.4992, 0.0567], ["Si", 0.5021, 0.8346, 0.0565], ["Si", 0.4989, 0.3308, 0.0556], ["Si", 0.6666, 0.6672, 0.0561], ["Si", 0.8337, 0.0004, 0.0554], ["Si", 0.6669, 0.1675, 0.0563], ["Si", 0.8335, 0.4994, 0.0561], ["Si", 0.0018, 0.8323, 0.0548], ["Si", 0.0, 0.3322, 0.0563], ["C", 0.1667, 0.5, 0.0698], ["C", 0.3333, 0.8333, 0.0698], ["C", 0.1667, 1.0, 0.0698], ["C", 0.3333, 0.3333, 0.0698], ["C", 0.5, 0.6667, 0.0698], ["C", 0.5, 0.1667, 0.0698], ["C", 0.6667, 0.5, 0.0698], ["C", 0.8333, 0.8333, 0.0698], ["C", 0.6667, 1.0, 0.0698], ["C", 0.8333, 0.3333, 0.0698], ["C", 0.0, 0.6667, 0.0698], ["C", 0.0, 0.1667, 0.0698], ["Si", 0.1667, 0.5, 0.1119], ["Si", 0.3333, 0.8333, 0.1119], ["Si", 0.1667, 1.0, 0.1119], ["Si", 0.3333, 0.3333, 0.1119], ["Si", 0.5, 0.6667, 0.1119], ["Si", 0.5, 0.1667, 0.1119], ["Si", 0.6667, 0.5, 0.1119], ["Si", 0.8333, 0.8333, 0.1119], ["Si", 0.6667, 1.0, 0.1119], ["Si", 0.8333, 0.3333, 0.1119], ["Si", 0.0, 0.6667, 0.1119], ["Si", 0.0, 0.1667, 0.1119], ["C", 0.1667, 0.6667, 0.1259], ["C", 0.3333, 0.0, 0.1259], ["C", 0.1667, 0.1667, 0.1259], ["C", 0.3333, 0.5, 0.1259], ["C", 0.5, 0.8333, 0.1259], ["C", 0.5, 0.3333, 0.1259], ["C", 0.6667, 0.6667, 0.1259], ["C", 0.8333, 0.0, 0.1259], ["C", 0.6667, 0.1667, 0.1259], ["C", 0.8333, 0.5, 0.1259], ["C", 0.0, 0.8333, 0.1259], ["C", 0.0, 0.3333, 0.1259], ["Si", 0.1667, 0.6667, 0.1679], ["Si", 0.3333, 0.0, 0.1679], ["Si", 0.1667, 0.1667, 0.1679], ["Si", 0.3333, 0.5, 0.1679], ["Si", 0.5, 0.8333, 0.1679], ["Si", 0.5, 0.3333, 0.1679], ["Si", 0.6667, 0.6667, 0.1679], ["Si", 0.8333, 0.0, 0.1679], ["Si", 0.6667, 0.1667, 0.1679], ["Si", 0.8333, 0.5, 0.1679], ["Si", 0.0, 0.8333, 0.1679], ["Si", 0.0, 0.3333, 0.1679], ["C", 1.0, 0.5, 0.1818], ["C", 0.1667, 0.8333, 0.1818], ["C", 0.0, 0.0, 0.1818], ["C", 0.1667, 0.3333, 0.1818], ["C", 0.3333, 0.6667, 0.1818], ["C", 0.3333, 0.1667, 0.1818], ["C", 0.5, 0.5, 0.1818], ["C", 0.6667, 0.8333, 0.1818], ["C", 0.5, 1.0, 0.1818], ["C", 0.6667, 0.3333, 0.1818], ["C", 0.8333, 0.6667, 0.1818], ["C", 0.8333, 0.1667, 0.1818], ["Si", 1.0, 0.5, 0.2239], ["Si", 0.1667, 0.8333, 0.2239], ["Si", 0.0, 0.0, 0.2239], ["Si", 0.1667, 0.3333, 0.2239], ["Si", 0.3333, 0.6667, 0.2239], ["Si", 0.3333, 0.1667, 0.2239], ["Si", 0.5, 0.5, 0.2239], ["Si", 0.6667, 0.8333, 0.2239], ["Si", 0.5, 1.0, 0.2239], ["Si", 0.6667, 0.3333, 0.2239], ["Si", 0.8333, 0.6667, 0.2239], ["Si", 0.8333, 0.1667, 0.2239], ["C", 0.1667, 0.6667, 0.2379], ["C", 0.3333, 0.0, 0.2379], ["C", 0.1667, 0.1667, 0.2379], ["C", 0.3333, 0.5, 0.2379], ["C", 0.5, 0.8333, 0.2379], ["C", 0.5, 0.3333, 0.2379], ["C", 0.6667, 0.6667, 0.2379], ["C", 0.8333, 0.0, 0.2379], ["C", 0.6667, 0.1667, 0.2379], ["C", 0.8333, 0.5, 0.2379], ["C", 0.0, 0.8333, 0.2379], ["C", 0.0, 0.3333, 0.2379], ["H", 0.1667, 0.6667, 0.2617], ["H", 0.3333, 0.0, 0.2617], ["H", 0.1667, 0.1667, 0.2617], ["H", 0.3333, 0.5, 0.2617], ["H", 0.5, 0.8333, 0.2617], ["H", 0.5, 0.3333, 0.2617], ["H", 0.6667, 0.6667, 0.2617], ["H", 0.8333, 0.0, 0.2617], ["H", 0.6667, 0.1667, 0.2617], ["H", 0.8333, 0.5, 0.2617], ["H", 0.0, 0.8333, 0.2617], ["H", 0.0, 0.3333, 0.2617], ["Si", 0.5699, 0.8032, 0.8643], ["O", 0.507, 0.046, 0.7519], ["O", 0.1739, 0.7238, 0.8114], ["O", 0.9984, 0.3255, 0.9224], ["O", 0.2452, 0.2642, 0.6934], ["Si", 0.5979, 0.8089, 0.7993], ["O", 0.2644, 0.619, 0.7483], ["Si", 0.7484, 0.1374, 0.8769], ["O", 0.3565, 0.2018, 0.6479], ["O", 0.8004, 0.1461, 0.6452], ["Si", 0.7883, 0.297, 0.8199], ["Al", 0.2383, 0.6282, 0.7863], ["O", 0.214, 0.9415, 0.7207], ["O", 0.7015, 0.5582, 0.8578], ["O", 0.1909, 0.8637, 0.6455], ["O", 0.8947, 0.7667, 0.9158], ["Al", 0.0278, 0.8711, 0.7278], ["O", 0.3254, 0.6593, 0.6448], ["O", 0.6708, 0.7398, 0.7784], ["O", 0.9901, 0.2304, 0.703], ["O", 0.4353, 0.1656, 0.7014], ["O", 0.464, 0.8519, 0.9221], ["O", 0.037, 0.0065, 0.7568], ["O", 0.416, 0.2312, 0.9087], ["O", 0.8315, 0.4636, 0.8222], ["O", 0.8753, 0.4197, 0.7431], ["O", 0.1704, 0.974, 0.8047], ["Si", 0.8939, 0.8548, 0.6772], ["Si", 0.1593, 0.8707, 0.8804], ["Al", 0.6422, 0.9888, 0.9369], ["O", 0.5399, 0.8113, 0.7406], ["O", 0.2226, 0.808, 0.961], ["O", 0.0407, 0.2726, 0.757], ["Al", 0.3395, 0.2801, 0.8796], ["O", 0.6301, 0.0063, 0.6922], ["O", 0.7166, 0.2262, 0.8517], ["Al", 0.1923, 0.8562, 0.6837], ["O", 0.5267, 0.4275, 0.6898], ["O", 0.4276, 0.4633, 0.8765], ["Si", 0.6092, 0.5697, 0.7689], ["O", 0.8169, 0.184, 0.9642], ["Al", 0.9184, 0.2944, 0.7331], ["O", 0.3207, 0.1605, 0.7649], ["Si", 0.6517, 0.4925, 0.9491], ["O", 0.9752, 0.5064, 0.6457], ["Al", 0.6171, 0.986, 0.7294], ["O", 0.632, 0.9706, 0.872], ["O", 0.662, 0.2293, 0.7944], ["Si", 0.3982, 0.2692, 0.682], ["Si", 0.9343, 0.6454, 0.91], ["O", 0.175, 0.4619, 0.8015], ["Si", 0.4182, 0.6473, 0.7362], ["O", 0.3698, 0.6739, 0.9683], ["Si", 0.3268, 0.752, 0.9424], ["O", 0.4192, 0.7417, 0.8004], ["O", 0.651, 0.8639, 0.6444], ["Si", 0.2691, 0.1256, 0.9255], ["O", 0.937, 0.9592, 0.7079], ["O", 0.825, 0.0028, 0.9209], ["O", 0.5114, 0.4838, 0.9649], ["O", 0.86, 0.482, 0.9183], ["Al", 0.3443, 0.8082, 0.8322], ["O", 0.9132, 0.1746, 0.8734], ["O", 0.1652, 0.4781, 0.6886], ["O", 0.6758, 0.3545, 0.9617], ["Si", 0.8297, 0.5021, 0.6594], ["Al", 0.84, 0.8671, 0.94], ["O", 0.298, 0.1389, 0.9611], ["Al", 0.0507, 0.7957, 0.8197], ["O", 0.9537, 0.9564, 0.6475], ["O", 0.9119, 0.2613, 0.8094], ["O", 0.4959, 0.5402, 0.6431], ["O", 0.9903, 0.9762, 0.9625], ["O", 0.4578, 0.5338, 0.7524], ["Si", 0.2933, 0.6366, 0.6794], ["O", 0.1645, 0.1858, 0.908], ["O", 0.6824, 0.8416, 0.9624], ["Si", 0.1671, 0.0922, 0.7815], ["O", 0.2137, 0.597, 0.9255], ["Al", 0.8227, 0.3141, 0.9368], ["O", 0.7959, 0.1037, 0.7401], ["O", 0.4286, 0.6301, 0.6982], ["O", 0.7083, 0.1656, 0.9117], ["O", 0.7304, 0.7404, 0.6853], ["Si", 0.7485, 0.558, 0.823], ["Al", 0.9584, 0.0927, 0.7334], ["Si", 0.1344, 0.3161, 0.6817], ["O", 0.2001, 0.9645, 0.9106], ["O", 0.0484, 0.8634, 0.8557], ["O", 0.5103, 0.0076, 0.6433], ["O", 0.6909, 0.3581, 0.6451], ["Al", 0.5635, 0.5946, 0.6781], ["O", 0.2763, 0.7616, 0.6937], ["Al", 0.3722, 0.0882, 0.7353], ["O", 0.6914, 0.5237, 0.7451], ["Si", 0.65, 0.0075, 0.6578], ["O", 0.1793, 0.3694, 0.9644], ["O", 0.1304, 0.3054, 0.646], ["Si", 0.8407, 0.5421, 0.731], ["Si", 0.5619, 0.0615, 0.7872], ["O", 0.8284, 0.5104, 0.6949], ["O", 0.9597, 0.7002, 0.7424], ["O", 0.6452, 0.7983, 0.8328], ["Si", 0.595, 0.5635, 0.8834], ["O", 0.4316, 0.9951, 0.8119], ["O", 0.6521, 0.9779, 0.7912], ["Si", 0.0638, 0.2998, 0.7933], ["O", 0.4002, 0.732, 0.859], ["O", 0.537, 0.0128, 0.9653], ["Al", 0.9831, 0.1609, 0.907], ["O", 0.1245, 0.1911, 0.8014], ["O", 0.0031, 0.48, 0.9648], ["Al", 0.3219, 0.0527, 0.8314], ["O", 0.7948, 0.6369, 0.9641], ["O", 0.3301, 0.1969, 0.8471], ["O", 0.6399, 0.517, 0.9146], ["O", 0.301, 0.9169, 0.8586], ["O", 0.0829, 0.7023, 0.8925], ["O", 0.0059, 0.8, 0.6878], ["O", 0.8282, 0.6425, 0.644], ["Si", 0.1165, 0.4507, 0.9438], ["O", 0.6073, 0.4941, 0.8008], ["O", 0.8732, 0.7094, 0.8103], ["O", 0.6253, 0.7272, 0.8882]]}, "definitions": "The barrier for holes is the channel's valence edge less the insulator's, and that for electrons is the insulator's conduction edge less the channel's. By our own rule, the glass's valence edge passes over one filled level for every 20 anions, which in oxides usually puts it 0.2 to 0.7 eV under the highest, and with nitrogen can put it further. Its conduction edge passes over up to as many empty levels that are spread over fewer than ten atoms.", "run_times": ["r²SCAN and HSE06 on the channel's crystal (8 atoms): 8 s on 16 vCPUs (Intel Xeon).", "melt, quench and vibrations of the glass with PET-MAD, 6 runs (112 atoms): 2,626 to 3,510 s each on 4 vCPUs (AMD EPYC).", "r²SCAN relaxation of the glass in the DFT code, 6 runs (112 atoms): 91 to 248 s each on 16 vCPUs (AMD EPYC, Intel Xeon).", "levels of the glass in the DFT code, once with HSE06 and twice with dielectric-dependent PBE0, 6 runs (112 atoms): 170 to 353 s each on 16 vCPUs (AMD EPYC, Intel Xeon).", "melt and quench of the insulator on the channel with PET-MAD, 10 runs (292 atoms): 767 to 2,076 s each on 16 vCPUs (AMD EPYC, Intel Xeon).", "r²SCAN relaxation of the stack in the DFT code, 10 runs (388 atoms): 152 to 309 s each on 16 vCPUs (AMD EPYC)."]}